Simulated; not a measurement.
{"formula": "Cs2AcPuS4", "space_group": "P2/m", "property": "electric field gradients and quadrupole couplings", "method": {"name": "r²SCAN+rVV10", "program": "dft", "known_error": "In our tests on 74 crystals, none a known magnet or with a U, 83 quadrupole couplings lay typically 10% from the measured ones, but small ones can be far off, and in four salts with nearly degenerate d orbitals Fe's Mössbauer splittings were mostly 1.6 to 3 times too large."}, "notes": ["The gradients are for atoms at rest. Vzz is the tensor's principal value of largest size. A coupling is the size of eQVzz/h, for the isotope's tabulated quadrupole moment Q (Stone, IAEA, INDC(NDS)-0833, 2021). A site's number counts its element's sites in the structure's order.", "Spin–orbit coupling is left out, which can move the gradients at and beside Pu. In our tests it moved some heavy elements' by next to nothing, and Bi's in Bi₂Se₃ by over half.", "We haven't compared a gradient at Ac with measurement, so the known error doesn't cover it.", "The gradients are those of the magnetic state, whose order, uneven filling of the orbitals or slight distortion can give a site a gradient or an asymmetry that the structure's symmetry forbids. Where it makes a site's atoms differ, the largest is given. An NQR line leaves out the hyperfine field of that order, which would split it.", "The remaining notes are on the crystal's structure and ground state.", "A partly filled 5f shell has several states in r²SCAN, and a calculation can end in one that is up to 0.1 eV per atom above the lowest, with another gap and another ranking of the magnetic orders.", "r²SCAN puts the filled 5f levels of plutonium too high and the empty ones too low, so the real gap may be much wider than r²SCAN's.", "With spin–orbit coupling a gap in r²SCAN+rVV10 is usually too narrow, so it needn't be nearer the real one than the gap without.", "r²SCAN+rVV10 can choose the wrong magnetic order, or give one to a crystal that really has none."], "caution": "The crystal's structure or ground state is in some doubt; see the notes after the results.", "structure": {"cell": {"a": 7.462, "b": 4.332, "c": 8.408, "beta": 107.23}, "sites": [["Cs", "1a", 0, 0, 0], ["Cs", "1e", 0.5, 0.5, 0], ["Ac", "1f", 0, 0.5, 0.5], ["Pu", "1g", 0.5, 0, 0.5], ["S", "2m", 0.2441, 0, 0.6926], ["S", "2n", 0.2852, 0.5, 0.3143]], "relaxed_in": "r²SCAN+rVV10", "starting_structure": "a calculated one from the Alexandria database"}, "values": {"sites": {"Cs1": {"Vzz_1e21_V_per_m2": -11.9, "asymmetry": 0.19, "isotope": "133Cs", "quadrupole_coupling_size_MHz": 0.985, "highest_NQR_line_MHz": 0.21}, "Cs2": {"Vzz_1e21_V_per_m2": -14.8, "asymmetry": 0.18, "isotope": "133Cs", "quadrupole_coupling_size_MHz": 1.23, "highest_NQR_line_MHz": 0.262}, "Ac": {"Vzz_1e21_V_per_m2": 18.8, "asymmetry": 0.38}, "Pu": {"Vzz_1e21_V_per_m2": null}, "S1": {"Vzz_1e21_V_per_m2": 1.72, "asymmetry": 0.53, "Vzz_axis": "towards a neighbouring Pu", "isotope": "33S", "quadrupole_coupling_size_MHz": 2.88, "highest_NQR_line_MHz": 1.51}, "S2": {"Vzz_1e21_V_per_m2": -1.43, "asymmetry": 0.18, "Vzz_axis": "towards a neighbouring Ac", "isotope": "33S", "quadrupole_coupling_size_MHz": 2.39, "highest_NQR_line_MHz": 1.2}}}, "ground_state": {"method": "r²SCAN+rVV10", "program": "dft", "energy_above_hull_meV_per_atom": 14, "magnetic_order": "ferromagnetic", "kind_of_order_is_decided_in_this_method": false}, "notes_on_the_results": {"notes": ["In 10²¹ V/m², Vzz comes out as +18.5 (asymmetry 0.04) at Pu. That isn't given as a value, since the f shell may be partly filled, and this calculation can't be relied on for which of its orbitals are filled.", "By Löwdin's projections, S1's p orbital along the axis of Vzz holds 1.54 electrons, and the two across it 1.57 each on average; S2's p orbital along the axis of Vzz holds 1.57 electrons, and the two across it 1.55 each on average. These counts move charge from anions to cations, so they compare only between sites with like neighbours, and to about 0.03 electron. In our tests an imbalance of under 0.2 electron followed the gradient poorly.", "The remaining notes are on the crystal's structure and ground state.", "The ground state's moments on plutonium are the spins alone, without the orbital moments that spin–orbit coupling brings. The real moments on plutonium, and their order, may be quite different, or they may vanish.", "The magnetic order is undecided, since the lowest states are too close to rank with confidence."]}, "run_times": {"this_property": ["r²SCAN+rVV10 single point with electric field gradients (8 atoms, 160 k-points, spin-polarised): 28 s on 16 vCPUs (Intel Xeon).", "r²SCAN+rVV10 single point (8 atoms, 160 k-points, spin-polarised): 20 s on 16 vCPUs (AMD EPYC).", "Together these used 13 vCPU-minutes."]}}